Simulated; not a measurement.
{"formula": "CeRhAl", "space_group": "Pnma", "property": "relaxed structure and formation energy", "method": {"name": "r²SCAN", "program": "dft", "known_error": "On alloys and other crystals with few anions or none in our tests, it missed measured formation enthalpies by 0.05 eV per atom and volumes by 1.5% on average. Its competing phases and elements may have used any of our builds. Put on one zero, their energies agreed within 0.13 meV per atom in nine of ten, but about one magnetic run in fifty ended in another state."}, "notes": ["A learned potential took the relaxation's first steps, and DFT finished it. No distortion of lower symmetry was looked for, except any that an order of spins or orbitals brings, so the crystal may be unstable against one.", "The hull is built from a list of measured and predicted phases of these elements, in the same method. Most of those were relaxed by a learned potential and then loosely by DFT, which in a few left the potential's cell as it was.", "In our tests the cohesive energies of 22 transition metals missed by 0.4 eV per atom on average, and a compound carries its elements' errors in proportion.", "The states at the Fermi level are averaged over about 0.1 eV.", "A label such as Ce1 counts that element's sites, in the structure's order.", "The formation energy is relative to fcc Ce, fcc Rh and fcc Al.", "The relaxed crystal is itself among the listed phases, one from the Materials Project.", "r²SCAN leaves the 4f electron of trivalent Ce at the Fermi level, which can make an insulator a metal. A partly filled 4f shell has several states in r²SCAN, and a calculation can end in one that is up to 0.1 eV per atom above the lowest.", "r²SCAN can give a metal moments that are too large, or that the real one lacks, and can choose the wrong order.", "The moment on Ce is the spin alone, without the orbital moment, which opposes the spin and is usually larger."], "caution": "Some of these results are doubtful; see the notes after them.", "structure": {"cell": {"a": 7.108, "b": 4.236, "c": 15.767}, "sites": [["Ce", "4c", 0.026, 0.25, 0.2201], ["Ce", "4c", 0.1536, 0.25, 0.4403], ["Rh", "4c", 0.2114, 0.25, 0.0777], ["Rh", "4c", 0.2664, 0.25, 0.8174], ["Al", "4c", 0.0069, 0.25, 0.9392], ["Al", "4c", 0.1481, 0.25, 0.6499]], "relaxed_in": "r²SCAN", "before_relaxation": {"source": "a calculated one from the Materials Project", "space_group": "Pnma", "cell": {"a": 7.133, "b": 4.22, "c": 15.795}, "sites": [["Ce", "4c", 0.029, 0.25, 0.22], ["Ce", "4c", 0.1559, 0.25, 0.4399], ["Rh", "4c", 0.2143, 0.25, 0.0761], ["Rh", "4c", 0.2639, 0.25, 0.8168], ["Al", "4c", 0.0056, 0.25, 0.9393], ["Al", "4c", 0.1455, 0.25, 0.6495]]}}, "values": {"formation_energy_eV_per_atom": -0.881, "energy_above_hull_meV_per_atom": 0, "cohesive_energy_eV_per_atom": 5.22, "band_gap_eV": 0.0, "states_at_fermi_level_per_eV_per_atom": 1.11, "unenhanced_sommerfeld_coefficient_mJ_per_K2_per_mol_of_atoms": 2.62, "density_g_per_cm3": 7.56, "volume_Å3_per_atom": 19.78, "magnetic_order": "ferromagnetic", "kind_of_order_is_decided_in_this_method": false, "net_moment_μB_per_formula_unit": 0.7, "dimensions_of_bonding": 3, "is_polar": false, "nearest_neighbours_Å": {"Ce–Rh": 2.6, "Rh–Al": 2.6}, "neighbours": {"Ce1": "5 Rh (1 at 2.60, 2 at 3.00 and 2 at 3.03 Å), 6 Al (2 at 3.20, 2 at 3.29 and 2 at 3.33 Å) and 4 Ce (1 at 3.59, 1 at 3.66 and 2 at 3.68 Å)", "Ce2": "5 Rh (2 at 2.93, 1 at 3.16 and 2 at 3.18 Å), 6 Al at 3.15 to 3.33 Å and 4 Ce (2 at 3.58, 1 at 3.59 and 1 at 3.66 Å)", "Rh1": "4 Ce (1 at 2.60, 1 at 3.16 and 2 at 3.18 Å) and 5 Al (2 at 2.60, 1 at 2.62 and 2 at 2.64 Å)", "Rh2": "3 Al (1 at 2.66, 1 at 2.76 and 1 at 2.77 Å) and 6 Ce (2 at 2.93, 2 at 3.00 and 2 at 3.03 Å)", "Al1": "4 Rh (1 at 2.62, 2 at 2.64 and 1 at 2.66 Å), 3 Al (2 at 2.86 and 1 at 2.91 Å) and 5 Ce (1 at 3.15, 2 at 3.21 and 2 at 3.29 Å)", "Al2": "4 Rh (2 at 2.60, 1 at 2.76 and 1 at 2.77 Å), 1 Al at 2.91 Å and 7 Ce (2 at 3.20, 1 at 3.31 and 4 at 3.33 Å)"}, "lowest_mixture_of_other_formulas": [{"formula": "Ce2RhAl", "space_group": "P6_3cm", "share_of_atoms": 0.667, "formation_energy_eV_per_atom": -0.693, "structure_is_by_analogy": true}, {"formula": "RhAl", "space_group": "Pm-3m", "share_of_atoms": 0.333, "formation_energy_eV_per_atom": -1.167, "structure_is_from": "the Materials Project"}], "energy_above_that_mixture_meV_per_atom": -30}, "notes_on_the_results": {"notes": ["Another structure of this formula, in space group Pnma too but with its atoms arranged differently, lies 6 meV per atom above the crystal.", "The magnetic order is undecided, since the lowest states are too close to rank with confidence."]}, "run_times": {"relaxation_and_ground_state": ["r²SCAN single point (24 atoms, 24 k-points, spin-polarised): 7.4 min on 4 vCPUs (AMD EPYC).", "r²SCAN single point, 6 runs (24 atoms, 96 k-points, spin-polarised, light settings): 4.8 to 30 min each on 16 vCPUs (AMD EPYC), summing to 98 min.", "r²SCAN relaxation (24 atoms, 84 k-points, spin-polarised, 6 steps): 74 s on 16 vCPUs (AMD EPYC).", "r²SCAN single point, 47 runs: from 25 s (24 atoms, 96 k-points, spin-polarised, light settings) to 3.6 min (24 atoms, 216 k-points, spin-polarised) on 16 vCPUs (AMD EPYC), summing to 43 min.", "r²SCAN single point with band energies (24 atoms, 216 k-points, bands at 126 k-points, spin-polarised): 89 s on 16 vCPUs (AMD EPYC).", "Together these used 39 vCPU-hours."]}}